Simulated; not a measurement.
{"formula": "Cu2In2SiS6", "space_group": "Cc", "property": "Seebeck coefficient against doping and temperature", "of": {"carriers": "electrons"}, "method": {"name": "Boltzmann equation at a constant relaxation time, on r²SCAN's bands with spin–orbit coupling", "program": "The DFT code and BoltzTraP2 26.3.1", "known_error": "In our tests on 18 doped crystals with gaps under 1 eV in r²SCAN, it missed 76 measured coefficients by 24 μV/K in the median, and nine in ten by under 100. Our checks add no k-points between the lines that a note describes, so a value can occasionally be off by several times what they show, above all where many bands cross near an edge, as in a supercell."}, "notes": ["Each mass is that of one parabolic band with as many electrons and the same conductivity or Seebeck coefficient. Those are of the electrons alone, and count the undoped crystal's own among them.", "The values without an axis are for grains of all orientations side by side. In so low a symmetry the axes are the conductivity's principal ones, which are found anew at each doping and temperature.", "While one sign of carrier conducts, the coefficient depends on how the relaxation time changes with energy, and not on its length. The second set of values has scattering in proportion to the density of states, which in doped crystals missed measurements by more, nearly always falling short, and sometimes had the wrong sign.", "The highest power factor is sought among the dopings of 10¹⁷ to 10²¹ per cm³ that give the coefficient the carriers' own sign, and leave the Fermi level within 0.5 eV of the gap.", "Doping only moves the Fermi level in the static crystal's bands, which is crude at 10²¹ per cm³. Phonon drag and polarons are left out, and whether the crystal can be so doped or so heated isn't calculated.", "The remaining notes are on the crystal's structure and ground state.", "r²SCAN puts Cu's and Ag's filled d levels too high, so such a compound's gap is typically 0.6 to 1.1 eV too narrow, and can close."], "caution": "Some of these results are doubtful; see the notes after them.", "values": {"net_doping_per_cm3": [1e+18, 1e+19, 1e+20, 1e+21], "seebeck_coefficient_microvolt_per_K": {"300 K": [-302, -129, -37, null], "600 K": [-396, -208, -73, null], "900 K": [-393, -262, -106, null]}, "seebeck_coefficient_with_scattering_by_density_of_states_microvolt_per_K": {"300 K": [-251, -86, -11, null], "600 K": [-338, -152, -27, null], "900 K": [-355, -198, -47, null]}, "seebeck_coefficient_by_axis_microvolt_per_K": {"best conducting": {"300 K": [-302, -128, -36, null], "600 K": [-396, -208, -72, null], "900 K": [-404, -261, -105, null]}, "second": {"300 K": [-303, -130, -38, null], "600 K": [-398, -210, -74, null], "900 K": [-397, -264, -108, null]}, "third": {"300 K": [-302, -128, -37, null], "600 K": [-396, -208, -73, null], "900 K": [-377, -261, -106, null]}}, "conductivity_over_relaxation_time_1e18_per_ohm_m_s": {"300 K": [0.12, 1.1, 8.2, null], "600 K": [0.11, 1.0, 7.9, null], "900 K": [0.15, 0.93, 7.5, null]}, "conductivity_over_relaxation_time_by_axis_1e18_per_ohm_m_s": {"best conducting": {"300 K": [0.14, 1.3, 9.3, null], "600 K": [0.12, 1.2, 9.0, null], "900 K": [0.16, 1.1, 8.5, null]}, "second": {"300 K": [0.11, 1.0, 7.9, null], "600 K": [0.099, 0.96, 7.7, null], "900 K": [0.14, 0.88, 7.3, null]}, "third": {"300 K": [0.11, 1.0, 7.4, null], "600 K": [0.096, 0.92, 7.2, null], "900 K": [0.13, 0.84, 6.8, null]}}, "undoped_seebeck_coefficient_microvolt_per_K": {"600 K": -560, "900 K": -389}, "undoped_seebeck_coefficient_with_scattering_by_density_of_states_microvolt_per_K": {"600 K": -627, "900 K": -401}, "undoped_seebeck_coefficient_by_axis_microvolt_per_K": {"best conducting": {"600 K": -611, "900 K": -420}, "second": {"600 K": -492, "900 K": -396}, "third": {"600 K": -568, "900 K": -345}}, "undoped_conductivity_over_relaxation_time_1e18_per_ohm_m_s": {"600 K": 0.0038, "900 K": 0.088}, "undoped_conductivity_over_relaxation_time_by_axis_1e18_per_ohm_m_s": {"best conducting": {"600 K": 0.0042, "900 K": 0.098}, "second": {"600 K": 0.0036, "900 K": 0.083}, "third": {"600 K": 0.0035, "900 K": 0.083}}, "undoped_carriers_of_each_sign_per_cm3": {"600 K": 3.3e+16, "900 K": 8.7e+17}, "fermi_level_above_the_conduction_band_bottom_eV": {"300 K": [-0.02, 0.06, 0.28, null], "600 K": [-0.11, 0.03, 0.27, null], "900 K": [-0.19, -0.03, 0.25, null]}, "conductivity_mass_in_electron_masses": {"300 K": [0.24, 0.25, 0.34, null], "600 K": [0.27, 0.28, 0.35, null], "900 K": [0.3, 0.31, 0.37, null]}, "seebeck_mass_in_electron_masses": {"300 K": [0.22, 0.23, 0.27, null], "600 K": [0.24, 0.24, 0.27, null], "900 K": [0.25, 0.25, 0.28, null]}, "highest_power_factor_over_relaxation_time_1e10_W_per_m_K2_s": {"300 K": 1.8, "600 K": 5.0, "900 K": 8.8}, "doping_at_that_power_factor_per_cm3": {"300 K": 9e+18, "600 K": 3e+19, "900 K": 6e+19}, "seebeck_coefficient_at_that_power_factor_microvolt_per_K": {"300 K": -136, "600 K": -136, "900 K": -138}, "gap_of_these_bands_eV": 0.77}, "structure": {"cell": {"a": 11.919, "b": 6.812, "c": 12.011, "beta": 110.34}, "sites": [["Cu", "4a", 0, 0.1156, 0], ["Cu", "4a", 0.2008, 0.2714, 0.6548], ["In", "4a", 0.0167, 0.3814, 0.3053], ["In", "4a", 0.3416, 0.0711, 0.9984], ["Si", "4a", 0.267, 0.2407, 0.2401], ["S", "4a", 0.0196, 0.2276, 0.4967], ["S", "4a", 0.1906, 0.2607, 0.0536], ["S", "4a", 0.1947, 0.0119, 0.7912], ["S", "4a", 0.2143, 0.5, 0.3048], ["S", "4a", 0.3824, 0.2496, 0.6087], ["S", "4a", 0.4546, 0.242, 0.3069]], "relaxed_in": "r²SCAN", "starting_structure": "a calculated one from the Materials Project"}, "ground_state": {"method": "r²SCAN", "program": "dft", "energy_above_hull_meV_per_atom": 47, "magnetic_order": "none"}, "notes_on_the_results": {"notes": ["The undoped crystal's own electrons and holes change the coefficient by 10 μV/K or more up to 10¹⁸ per cm³ at 900 K, and the second set's often at heavier doping and lower temperature too. Those values hang on the gap, and on giving electrons and holes the same relaxation time. r²SCAN usually makes a gap too narrow.", "The bands have a gap of 0.77 eV, against a gap of 0.78 eV without spin–orbit coupling.", "Within 0.3 eV of their bottom, the conduction bands have minima at Γ (one valley).", "The sums count the calculated bands' states within 1.2 eV of the band edges, with BoltzTraP2's limit on the Fermi function's argument (fd._FD_XMAX) set to 60. For the second set, our script finds the mean squared velocity at each energy in bins of 0.005 meV, on up to eight randomly shifted k-meshes.", "BoltzTraP2 interpolated the bands from 1,333 k-points that symmetry leaves distinct, and misses further points near the edges by about 1 meV. The crystal's lattice planes lie up to 11.3 Å apart, so each k-point near a band edge was put on a line of 16 across the zone, at right angles to those planes. As a check, the sums were repeated with lines of half as many, and with a Fourier series that is smoother from one line to the next, each time with other random shifts. That changes the given tables of Seebeck coefficients and conductivities by 2% or less, with a coefficient's size taken as at least 86 μV/K and at most 500.", "The undoped values hang on the gap, and the coefficient above all on the assumption that electrons and holes have the same relaxation time. At 600 K they hold only for a perfect crystal, since a real one's defects can outnumber so few carriers. At 300 K so few carriers cross the gap that they aren't given.", "A null Seebeck coefficient at one doping is where the Fermi level would lie over 0.5 eV beyond the gap, which wasn't calculated."]}, "run_times": {"this_property": ["r²SCAN+SOC single point with band energies, 3 runs (22 atoms, 50 k-points): from 55 s (bands at 36 k-points) to 93 s (bands at 78 k-points) on 16 vCPUs (AMD EPYC), summing to 3.5 min.", "r²SCAN+SOC single point with band energies, 7 runs (22 atoms, 50 k-points): from 4.0 min to 12 min (both of those: bands at 174 k-points) on 16 vCPUs (Intel Xeon), summing to 56 min.", "BoltzTraP2, band interpolation and Boltzmann transport, 3 runs (22 atoms, 34 bands): from 27 s to 48 s (both of those: 1,333 irreducible k-points) on 4 vCPUs (AMD EPYC), summing to 1.8 min.", "BoltzTraP2, band interpolation and search for valleys (22 atoms, 34 bands, 122 irreducible k-points): 4 s on 4 vCPUs (Intel Xeon).", "Together these used 16 vCPU-hours."]}}